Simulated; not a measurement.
{"formula": "CuFe2S3", "space_group": "Pnma", "property": "electronic permittivity and Born charges", "method": {"name": "HSE06 perturbation theory, with the ions held, on the structure from r²SCAN, in its magnetic order", "program": "dft", "known_error": "In our tests of HSE06 on 15 magnetic insulators, beside four in which it gave no value or didn't finish, the electronic permittivity was typically 6% from the measured one, and no crystal's mean error was much over 10%, except in two compounds of Eu, whose values were 20 and 51% too high."}, "notes": ["The indices and the reflectance, at normal incidence, hold well below the gap and above the vibrations, and the polarisability is by Clausius and Mossotti's relation. A single permittivity is a mean over directions, and the single index and the reflectance follow from the mean electronic permittivity. The principal indices are listed lowest first, and the birefringence is their spread.", "Tensors have x along a and y in the plane of a and b, and a Born tensor is that of the atom at its site's listed position, with a row for each direction of the field. An element's sites are numbered in the structure's order.", "The structure's stability wasn't tested in HSE06.", "The remaining notes are on the crystal's structure and ground state.", "r²SCAN's large moments can open a gap in a chalcogenide or pnictide of Fe, Co or Ni that is really a metal, as FeSe is, though a real gap may also be over twice as wide.", "r²SCAN can choose the wrong magnetic order, or give one to a crystal that really has none."], "caution": "Some of these results are doubtful; see the notes after them.", "values": {"electronic_permittivity": 10.5, "refractive_index": 3.25, "principal_refractive_indices": [3.027, 3.281, 3.417], "birefringence": 0.39, "reflectance_below_the_gap": 0.28, "electronic_polarisability_Å3_per_formula_unit": 20.0, "electronic_permittivity_tensor": [[10.8, 0, 0], [0, 11.7, 0], [0, 0, 9.16]], "born_charges_e": [{"site": "Cu", "mean": 0.67, "tensor": [[0.77, 0, -0.05], [0, 0.62, 0], [-0.1, 0, 0.61]]}, {"site": "Fe", "mean": 1.86, "tensor": [[1.7, -0.95, 0.03], [-0.18, 1.5, -1.01], [-0.42, -0.53, 2.37]]}, {"site": "S1", "mean": -2.08, "tensor": [[-1.26, 0, 0.55], [0, -3.84, 0], [0.47, 0, -1.15]]}, {"site": "S2", "mean": -1.15, "tensor": [[-1.46, -1.52, 1.83], [-1.1, 0.11, -0.79], [1.36, 0, -2.1]]}]}, "structure": {"cell": {"a": 6.224, "b": 11.027, "c": 6.426}, "sites": [["Cu", "4c", 0.1194, 0.25, 0.0812], ["Fe", "8d", 0.1326, 0.0858, 0.5829], ["S", "4c", 0.2548, 0.25, 0.4103], ["S", "8d", 0.2357, 0.5857, 0.4104]], "relaxed_in": "r²SCAN", "starting_structure": "a measured one from the Crystallography Open Database"}, "ground_state": {"method": "r²SCAN", "program": "dft", "energy_above_hull_meV_per_atom": 0, "magnetic_order": "antiferromagnetic"}, "notes_on_the_results": {"notes": ["Where the gap without exact exchange is narrow or closed, as it is here, HSE06's electronic permittivity can be far off."]}, "run_times": {"this_property": ["HSE06 single point (24 atoms, 18 k-points, spin-polarised): 1.7 min on 16 vCPUs (Intel Xeon).", "HSE06 DFPT permittivity and Born charges with their ground state (24 atoms, 18 k-points, further k-points of its own for the field's response, spin-polarised): 27 min on 32 vCPUs (Intel Xeon).", "Together these used 15 vCPU-hours."]}}